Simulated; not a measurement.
{"formula": "TlCuFeBr5", "space_group": "C2/c", "property": "magnetic ground state among collinear orders", "method": {"name": "r²SCAN+U+rVV10 (U = 2.5 eV on Fe)", "program": "dft", "known_error": "On oxides and halides with a U in our tests, it told rightly whether a magnet has a net moment or is an antiferromagnet in 158 of 184, missed measured ordered moments by 0.3 μB on average, and gave an order to 10 of 11 that really have none. Its competing phases and elements may have used any of our builds. Put on one zero, their energies agreed within 0.13 meV per atom in nine of ten, but about one magnetic run in fifty ended in another state."}, "notes": ["The moments are spins alone, and a site's is that within a sphere whose radius is about 0.4 of its atom's shortest bond.", "A label such as Br1 counts that element's sites, in the structure's order.", "The values with spin–orbit coupling rest on a further run, with no atom moved and the spins started along c. All the others leave it out.", "r²SCAN binds monovalent Cu in halides too weakly against divalent Cu and the metal, by 0.3 to 0.5 eV for each Cu atom in our tests against measurement. So it makes the real CuCl, CuBr and CuI unstable, and halides with less Cu too stable."], "caution": "Some of these results are doubtful; see the notes after them.", "values": {"magnetic_order": "ferromagnetic", "kind_of_order_is_decided_in_this_method": false, "net_moment_μB_per_formula_unit": 5.0, "magnetisation_T": 0.25, "site_moments_μB": {"Cu": 0.44, "Fe": 3.61, "Br1": 0.13, "Br2": 0.12, "Br3": 0.06}, "with_spin_orbit": {"sizes_of_spin_moments_μB": {"Cu": 0.44, "Fe": 3.61}, "net_spin_moment_μB_per_formula_unit": 4.99}, "without_it_on_the_same_k_points": {"sizes_of_spin_moments_μB": {"Cu": 0.44, "Fe": 3.62}, "net_spin_moment_μB_per_formula_unit": 5.0}, "list_of_orders": [{"order": "parallel spins", "energy_meV_per_magnetic_atom": 0}, {"order": "spins opposed in none of the Cu–Fe pairs at 4.25 Å, none of the Cu–Cu pairs at 4.47 Å, half of the Cu–Fe pairs at 5.03 Å and half of the Fe–Fe pairs at 5.52 Å", "energy_meV_per_magnetic_atom": 0.3}, {"order": "spins opposed in 1/4 of the Cu–Fe pairs at 4.25 Å, half of the Cu–Cu pairs at 4.47 Å, 1/4 of the Cu–Fe pairs at 5.03 Å and none of the Fe–Fe pairs at 5.52 Å", "energy_meV_per_magnetic_atom": 3.4}]}, "structure": {"cell": {"a": 9.221, "b": 11.851, "c": 8.944, "beta": 107.71}, "sites": [["Tl", "4e", 0, 0.3597, 0.25], ["Cu", "4a", 0, 0, 0], ["Fe", "4e", 0, 0.6946, 0.25], ["Br", "4e", 0, 0.0768, 0.25], ["Br", "8f", 0.1253, 0.1807, 0.6101], ["Br", "8f", 0.1738, 0.4157, 0.9549]], "relaxed_in": "r²SCAN+U+rVV10 (U = 2.5 eV on Fe)", "starting_structure": "a calculated one from the Alexandria database"}, "ground_state": {"method": "r²SCAN+U+rVV10", "program": "dft", "energy_above_hull_meV_per_atom": 65}, "notes_on_the_results": {"notes": ["By their coarse meshes of k-points, the list's energies can be several meV off.", "The magnetic order is undecided, since the lowest states are too close to rank with confidence. One of them has opposed spins and no net moment, and the values are for another.", "This is the lowest state found from 17 collinear starts. The list's distances and energies, per Cu or Fe atom, are from rougher runs with fewer k-points, on the structure relaxed from parallel spins. With the two compared states relaxed and with the full k-points, the best other state (spins opposed in 1/4 of the Cu–Fe pairs at 4.25 Å, half of Cu–Cu at 4.47 Å, 1/4 of Cu–Fe at 5.03 Å and none of Fe–Fe at 5.52 Å) lies within 0.1 meV per Cu or Fe atom of it. The gap depends on the order: in r²SCAN+U+rVV10 and on the same k-points, another state, with opposed spins and no net moment, has a gap that is 0.14 eV wider. The list leaves out further states, from +3.8 up.", "The electrons with a U may settle in several states, and this is the lowest that a search found in this cell.", "The crystal has moments on Cu, which has no U, and in our tests on such compounds the gap in r²SCAN+U+rVV10 was typically a third of HSE06's."]}}